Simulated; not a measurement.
{"formula": "Sr3Ga4O9", "space_group": "P-1", "property": "surface energy and band edges", "of": {"face": "(0 0 1)", "termination": "GaO, with O at 0.16 Å beneath it as cut"}, "method": {"name": "r²SCAN on a slab, with HSE06 for the band edges that are marked so", "program": "dft", "known_error": "In our tests on ten faces, ionisation energies were on average 0.4 eV off in HSE06 and 0.8 in r²SCAN, and up to 1.1 and 1.7 too low (MgO), and seven faces' affinities 0.3 and 0.4 eV off on average, and up to 0.9 and 1.2; the surface energy is untested."}, "notes": ["The band edges are the crystal's own, and leave out the face's states in the gap.", "The cut breaks 7.7 Sr–O (2.51 to 2.73 Å) and 3.8 Ga–O (1.85 Å) bonds per nm², for the two new faces together.", "The slab is bare and stoichiometric. A learned potential (PET-OMat) chose its cut and starting positions, from which r²SCAN relaxed it, with its middle held. A reconstruction may have been missed.", "The remaining notes are on the crystal's structure and ground state.", "The gap in r²SCAN is typically 20 to 30% too narrow, by our tests."], "values": {"surface_energy_J_per_m2": 0.94, "ionisation_energy_eV": 6.27, "electron_affinity_eV": 2.71, "ionisation_energy_hse06_eV": 7.0, "electron_affinity_hse06_eV": 2.36, "gap_at_face_eV": 2.96, "filled_surface_states_above_valence_top_eV": 0.59, "tensile_surface_stress_averaged_over_directions_N_per_m": 0.5, "outer_atoms_move_out_from_slab_middle_A": {"O": -0.03, "Ga": -0.31}}, "structure": {"cell": {"a": 6.752, "b": 8.037, "c": 9.721, "alpha": 85.1, "beta": 72.56, "gamma": 74.36}, "sites": [["Sr", "2i", 0.0587, 0.0521, 0.1889], ["Sr", "2i", 0.1855, 0.5684, 0.177], ["Sr", "2i", 0.3132, 0.2148, 0.4605], ["Ga", "2i", 0.2511, 0.7496, 0.4434], ["Ga", "2i", 0.3355, 0.5515, 0.7336], ["Ga", "2i", 0.3906, 0.1709, 0.8006], ["Ga", "2i", 0.4388, 0.8055, 0.919], ["O", "2i", 0.0195, 0.8168, 0.3761], ["O", "2i", 0.206, 0.3734, 0.7632], ["O", "2i", 0.2171, 0.7409, 0.6383], ["O", "2i", 0.2425, 0.0155, 0.8984], ["O", "2i", 0.292, 0.2423, 0.2027], ["O", "2i", 0.3016, 0.6359, 0.9123], ["O", "2i", 0.377, 0.5223, 0.371], ["O", "2i", 0.4104, 0.801, 0.1143], ["O", "2i", 0.4368, 0.8973, 0.3849]], "relaxed_in": "r²SCAN", "starting_structure": "a calculated one from the Materials Project", "slab": {"atoms": 96, "thickness_A": 27.8, "surface_cell": {"a": 6.75, "b": 8.04, "gamma": 74.4}}}, "ground_state": {"method": "r²SCAN", "program": "dft", "energy_above_hull_meV_per_atom": 0, "magnetic_order": "none"}, "run_times": {"this_property": ["The learned potential PET-OMat, first guess at the structure, which DFT may not use (32 atoms): 11 s on 4 vCPUs (AMD EPYC).", "The learned potential PET-OMat, screening and relaxations of candidate slabs, 3 runs (at most 128 atoms): from 3.6 min (1 face) to 26 min (16 faces) on 16 vCPUs (AMD EPYC), summing to 35 min.", "r²SCAN relaxation in a fixed cell, 6 runs (cell with vacuum): from 29 s (64 atoms, 6 k-points, 6 steps) to 2.7 min (96 atoms, 4 k-points, 7 steps) on 16 vCPUs, summing to 7.1 min.", "r²SCAN single point, 13 runs: from 9 s (32 atoms, 3×3×3 k-mesh) to 79 s (96 atoms, 9 k-points, cell with vacuum) on 16 vCPUs, summing to 6.8 min.", "r²SCAN single point with band energies, 4 runs: from 9 s (32 atoms, 18 k-points, bands at 1 k-point) to 2.5 min (96 atoms, 9 k-points, bands at 17 k-points, cell with vacuum) on 16 vCPUs, summing to 5.5 min.", "r²SCAN single point with band energies (32 atoms, 12 k-points, bands at 1 k-point): 18 s on 4 vCPUs (AMD EPYC).", "HSE06 single point with band energies (32 atoms, 12 k-points, bands at 1 k-point): 35 s on 16 vCPUs (Intel Xeon).", "HSE06 single point, unfinished (64 atoms, 4 k-points, cell with vacuum): 5.0 h on 16 vCPUs (AMD EPYC).", "HSE06 single point, 2 runs (64 atoms, 4 k-points, cell with vacuum): 35 to 68 min each on 16 vCPUs.", "Together these used 122 vCPU-hours.", "These runs were for 3 cuts of its faces together."]}}